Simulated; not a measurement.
{"formula": "ScVO4", "space_group": "I4_1/a", "property": "infrared spectrum", "method": {"name": "r²SCAN, from the harmonic vibrations at Γ and the Born charges", "program": "dft", "known_error": "In our tests of r²SCAN on 200 measured infrared and Raman lines of 41 crystals, half of the frequencies were within 1.6% and nine in ten within 7%, soft ones worst, but no intensity was compared with a measurement."}, "notes": ["By symmetry, the optical modes are 3Ag + 5Bg + 5Eg, seen in Raman spectra alone; 4Au + 4Eu, seen in infrared spectra alone; and 3Bu, seen in neither.", "The lines are at their harmonic, transverse frequencies. Stability away from Γ wasn't calculated. Only some are described one by one, mostly the strongest. Intensities are areas, averaged over directions and for a mole of the formula as it's written. A relative one has the largest as 100, and is null where symmetry forbids the line. Brackets give the direction of the field that is absorbed. Only the main shares of the kinetic energy are given. A line with no motion named may still stretch bonds.", "The remaining notes are on the crystal's structure and ground state.", "In our tests on thirteen oxides of pentavalent V, the gap in r²SCAN was from 13% narrower than the measured one to 30% wider, and more often wider."], "structure": {"origin_choice": 2, "cell": {"a": 4.851, "c": 10.622}, "sites": [["Sc", "4a", 0, 0.25, 0.125], ["V", "4b", 0, 0.25, 0.625], ["O", "16f", 0.1618, 0.0111, 0.2929]], "relaxed_in": "r²SCAN", "starting_structure": "a calculated one from the Open Quantum Materials Database"}, "values": {"infrared_active_lines": 8, "strongest_line_cm-1": 717, "its_intensity_km_per_mol": 3477, "total_intensity_km_per_mol": 8143, "highest_polar_longitudinal_frequency_cm-1": 914, "lines": [{"frequency_cm-1": 185, "symmetry": "Bg", "relative_intensity": null, "raman_active": true, "kinetic_energy": "V 61%, O 38%", "motion": "shifts VO₄ groups"}, {"frequency_cm-1": 195, "symmetry": "Eu (⊥ c)", "relative_intensity": 12, "raman_active": false, "kinetic_energy": "O 88%"}, {"frequency_cm-1": 257, "symmetry": "Eu (⊥ c)", "relative_intensity": 45, "raman_active": false, "kinetic_energy": "Sc 59%, O 24%, V 16%", "motion": "stretches Sc–O"}, {"frequency_cm-1": 263, "symmetry": "Au (∥ c)", "relative_intensity": 18, "raman_active": false, "kinetic_energy": "O 61%, Sc 39%", "motion": "stretches Sc–O"}, {"frequency_cm-1": 349, "symmetry": "Eu (⊥ c)", "relative_intensity": 19, "raman_active": false, "kinetic_energy": "O 87%", "motion": "stretches Sc–O"}, {"frequency_cm-1": 507, "symmetry": "Au (∥ c)", "relative_intensity": 5, "raman_active": false, "kinetic_energy": "O 94%", "motion": "bends VO₄ groups"}, {"frequency_cm-1": 706, "symmetry": "Au (∥ c)", "relative_intensity": 33, "raman_active": false, "kinetic_energy": "O 74%, V 26%", "motion": "stretches V–O antisymmetrically"}, {"frequency_cm-1": 717, "symmetry": "Eu (⊥ c)", "relative_intensity": 100, "raman_active": false, "kinetic_energy": "O 60%, V 38%", "motion": "stretches V–O antisymmetrically"}, {"frequency_cm-1": 839, "symmetry": "Ag", "relative_intensity": null, "raman_active": true, "kinetic_energy": "O 100%", "motion": "stretches V–O symmetrically"}], "all_absorbing_lines_cm-1": [186, 195, 257, 263, 349, 507, 706, 717], "their_relative_intensities": [1, 12, 45, 18, 19, 5, 33, 100]}, "ground_state": {"method": "r²SCAN", "program": "dft", "energy_above_hull_meV_per_atom": 24, "magnetic_order": "none"}, "notes_on_the_results": {"notes": ["The Born charges, as means over directions and each element's atoms, are 4.61 for Sc, 4.94 for V and −2.39 for O.", "The remaining notes are on the crystal's structure and ground state.", "The crystal lies 24 meV per atom above another structure of this formula, a measured one (COD 4501809) in space group I4_1/amd."]}, "run_times": {"this_property": ["r²SCAN DFPT Γ-point phonons, permittivity and Born charges with their ground state (12 atoms, 128 k-points, 128-point k-mesh for the field's response in a reduced basis): 1.8 min on 16 vCPUs (AMD EPYC)."]}}